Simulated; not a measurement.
{"material": "amorphous SiO₂/largely crystalline HfO₂ with an oxide layer of 75% Ga and 25% Nd", "family": "dipole layers between amorphous silica and largely crystalline hafnia", "design": {"dopant": "Ga", "codopant": "Nd", "share": 25}, "added_cations_1e14_per_cm2": {"Ga": 5.44, "Nd": 1.81}, "method": "Learned potentials made this structure. NEP89 quenched the two films, and PET-MAD relaxed them, and then, with every mass set to 25 u, melted the middle of the stack at 5000 K, held it at 3200 K for 4.5 ps, cooled it to 1400 K in 9 ps and then to 100 K, and relaxed it. r²SCAN in our DFT code at 500 eV (PAW, Γ point, dipole correction) then relaxed it for up to 12 steps, towards 0.12 eV/Å. Atoms tagged 0 stayed where the potentials put them, and those tagged 2 moved as one body. The undoped stacks' and crystalline oxides' values were calculated beforehand in our DFT code, with the same PAW files. A threshold shift is the vacuum step of a blank, which is the same stack with a layer of HfO₂, less this stack's. The learned potential is poor for open 4f shells, so it melted La in place of Nd, and only the DFT relaxation tells the two apart. There Nd is trivalent, with its 4f electrons held in the core, so their levels are left out of the gap.", "check_against_measurements": "This method missed its check: for six elements, differences between mean shifts were 0.32 V off, where 0.25 was allowed and predicting no change gives 0.44. That supports a large change's direction, and not its size. The other quantities are unchecked. No measured shift was compared for Ga. No measured shift was compared for Nd.", "limits": "There is no silicon channel, gate metal or fixed charge, and the layer was put at the interface by hand. The potentials have no explicit long-range electrostatics. PET-MAD's energies favour large dipoles more than r²SCAN's do, so it probably exaggerates differences between layers. The slab's free faces can set its gap. The melt's height is fixed by an assumed volume for each oxide, which the added thickness mostly repeats.", "note": "This is one small glass. Its step scatters from glass to glass by 0.6 to 1.2 V, depending on the layer, so only the mean of many is a prediction. A state's shares are as our DFT code divides it among the atoms, and another division would give other shares.", "caution": "Some of these results are doubtful; see the notes after them.", "zero_of_the_shifts": "The blank only adds HfO₂ to HfO₂, which should shift nothing, yet its vacuum step lies 0.26 ± 0.05 V from that of the stack with no layer, for an unknown cause. So the zero of these shifts is unsure by about that much, and those from the blank were mostly more negative than the measured ones. This layer's mean shift is negative from the blank and positive from the stack with no layer, so the calculation doesn't show which way it moves a threshold.", "threshold_shift_of_all_cells_V": {"mean": -0.177, "standard_error": 0.075, "cells": 128, "mean_from_the_stack_with_no_layer": 0.088}, "r2SCAN": {"vacuum_step_hafnia_less_silica_eV": -1.697, "slab_gap_eV": 3.8, "highest_filled_state_shares": {"O": 0.95, "Si": 0.01, "Hf": 0.02, "Ga": 0.02, "Nd": 0.0}, "lowest_empty_state_shares": {"O": 0.5, "Si": 0.01, "Hf": 0.42, "Ga": 0.07, "Nd": 0.01}, "threshold_shift_V": -0.209, "largest_force_left_eV_per_angstrom": 0.066, "dopants": {"Ga": {"effective_coordination_number": 4.17, "oxygen_bond_angstrom": 1.878, "share_of_its_oxygens_on_Si": 0.32, "share_of_its_oxygens_on_Hf": 0.73}, "Nd": {"effective_coordination_number": 4.95, "oxygen_bond_angstrom": 2.338, "share_of_its_oxygens_on_Si": 0.55, "share_of_its_oxygens_on_Hf": 0.64}}, "Si_O_Si_bridges": 39, "oxygens_on_one_Si": 18, "O_O_bonds": 0}, "structure_from_the_learned_potentials": {"cell_angstrom": [10.5, 10.5, 29.0], "elements": "O O O O O Si O Si O O O O Si O Si O Si O Si O O O O Si O Si Si Si O Si O O O Si O Si Si O Si Si O O Si O O Si O Si O O O O O O O Si Si O O O O Si O O O O O O Si O O Si O Hf O O O O Hf Hf O O Hf O O Hf O O Hf O Hf O O O O O Hf O Hf O O O O O O O Hf O O O Hf Hf Hf O O Hf O Hf Hf O O O Hf Hf Hf O O O O O O Hf Hf Hf O O Hf O O O O O O Hf O O O O Ga Ga O O O Ga Ga Ga O O O Ga O O Nd Nd", "tags": "00010111010101100110000000010110111000000010110111001100010111111011110112222121121122112121222212112222122121122112121222111122211211121111121211111111111111111111", "positions_angstrom": [[1.98, 3.914, 8.063], [7.871, 2.614, 8.18], [5.545, 5.747, 6.685], [4.484, 7.572, 9.814], [4.013, 0.08, 6.104], [1.969, 4.164, 13.962], [3.266, 5.242, 10.57], [1.836, 5.914, 10.942], [9.98, 6.447, 5.303], [6.08, 2.029, 12.047], [4.756, 4.007, 8.452], [7.966, 10.179, 12.464], [0.583, 4.335, 8.792], [6.453, 9.034, 10.627], [3.367, 8.13, 10.832], [0.914, 9.46, 9.042], [7.845, 2.907, 6.566], [1.759, 3.426, 12.465], [2.048, 0.016, 9.648], [8.814, 4.104, 6.044], [8.344, 1.584, 5.73], [6.611, 7.559, 8.362], [1.002, 4.284, 5.649], [5.262, 9.753, 6.721], [1.362, 9.98, 6.528], [8.335, 0.04, 6.252], [10.143, 5.045, 6.143], [9.338, 0.139, 11.584], [5.351, 8.254, 6.097], [7.128, 3.471, 14.516], [1.288, 6.326, 12.44], [2.798, 0.661, 8.356], [7.181, 4.149, 13.032], [6.645, 9.203, 12.23], [5.433, 9.916, 13.004], [9.176, 7.733, 5.941], [5.084, 4.227, 6.883], [10.095, 8.07, 7.238], [2.203, 3.553, 6.475], [0.196, 9.522, 7.593], [6.27, 3.27, 6.315], [4.989, 9.603, 8.308], [2.464, 2.21, 11.566], [9.394, 0.018, 7.508], [8.947, 0.88, 10.158], [4.318, 4.114, 10.029], [2.123, 1.965, 6.17], [3.514, 9.659, 16.264], [10.021, 9.169, 11.412], [5.704, 4.34, 10.834], [6.756, 10.362, 6.592], [8.835, 9.25, 5.324], [3.823, 7.712, 12.32], [7.068, 7.95, 13.189], [10.26, 2.956, 8.965], [2.582, 0.539, 6.757], [6.294, 7.138, 6.814], [3.102, 9.704, 10.577], [7.734, 7.048, 6.133], [8.395, 2.59, 14.886], [8.109, 3.264, 10.689], [6.786, 3.425, 11.617], [1.972, 7.426, 10.365], [4.06, 8.344, 15.434], [1.541, 1.241, 10.616], [10.331, 5.324, 7.746], [3.582, 2.759, 10.524], [0.692, 5.065, 10.205], [8.813, 2.386, 9.508], [3.182, 1.351, 12.716], [3.7, 4.014, 6.066], [5.682, 8.494, 9.297], [8.028, 4.533, 18.277], [1.816, 7.204, 22.17], [5.314, 0.521, 23.697], [0.066, 0.835, 21.871], [5.313, 3.328, 23.635], [7.027, 4.729, 15.597], [8.817, 1.954, 22.164], [4.953, 1.232, 13.458], [5.225, 4.468, 19.137], [1.814, 0.522, 23.692], [2.823, 7.363, 14.017], [5.423, 9.897, 19.926], [5.317, 8.582, 23.643], [5.317, 7.205, 22.174], [7.368, 9.971, 18.304], [9.607, 6.703, 16.741], [3.567, 9.87, 23.269], [9.833, 1.288, 17.257], [0.068, 9.872, 23.267], [4.341, 9.974, 17.684], [3.565, 0.836, 21.877], [8.816, 5.769, 23.694], [5.311, 5.768, 23.697], [7.07, 8.613, 21.692], [0.675, 1.199, 18.884], [0.066, 6.088, 21.875], [5.802, 0.791, 18.461], [4.691, 2.492, 17.461], [1.814, 5.768, 23.69], [3.565, 6.088, 21.874], [1.812, 3.329, 23.63], [7.065, 6.089, 21.882], [9.33, 1.707, 19.868], [3.559, 3.358, 21.68], [0.063, 4.618, 23.259], [5.101, 7.353, 20.104], [0.065, 8.609, 21.689], [1.77, 2.491, 20.128], [1.039, 7.754, 17.513], [3.562, 4.618, 23.261], [5.314, 1.954, 22.168], [0.033, 3.528, 18.429], [3.817, 0.536, 15.402], [7.067, 9.871, 23.273], [5.117, 1.893, 19.985], [1.814, 1.953, 22.161], [6.816, 8.342, 19.459], [1.819, 8.58, 23.638], [8.814, 3.33, 23.633], [0.061, 3.359, 21.676], [3.621, 3.049, 19.314], [4.368, 6.184, 18.56], [8.895, 9.993, 16.905], [1.524, 6.894, 15.765], [7.064, 3.362, 21.682], [7.066, 0.839, 21.883], [8.817, 8.581, 23.646], [9.646, 7.329, 13.861], [10.194, 9.13, 18.034], [7.064, 4.619, 23.266], [6.205, 4.002, 17.359], [3.537, 9.247, 19.68], [8.42, 7.195, 19.789], [8.82, 0.522, 23.694], [0.813, 4.481, 19.869], [7.162, 2.158, 17.753], [6.138, 7.262, 17.878], [0.349, 6.239, 18.996], [1.92, 10.302, 19.638], [3.574, 8.612, 21.687], [2.308, 2.0, 17.834], [8.817, 7.208, 22.175], [0.44, 4.524, 14.502], [10.09, 1.163, 12.54], [2.001, 9.432, 16.724], [3.077, 5.316, 14.039], [10.405, 6.17, 15.12], [0.339, 8.013, 12.52], [2.351, 2.913, 14.971], [7.573, 8.762, 15.816], [1.579, 8.765, 13.596], [3.278, 2.113, 16.278], [9.024, 6.098, 18.407], [8.511, 8.799, 14.174], [5.738, 2.614, 14.777], [2.686, 4.879, 19.242], [4.742, 5.397, 16.773], [8.807, 2.731, 18.41], [9.583, 10.084, 15.008], [2.807, 7.625, 18.677], [10.432, 1.771, 14.592], [6.157, 7.014, 15.453]]}, "structure_after_r2SCAN": {"cell_angstrom": [10.5, 10.5, 29.0], "elements": "O O O O O Si O Si O O O O Si O Si O Si O Si O O O O Si O Si Si Si O Si O O O Si O Si Si O Si Si O O Si O O Si O Si O O O O O O O Si Si O O O O Si O O O O O O Si O O Si O Hf O O O O Hf Hf O O Hf O O Hf O O Hf O Hf O O O O O Hf O Hf O O O O O O O Hf O O O Hf Hf Hf O O Hf O Hf Hf O O O Hf Hf Hf O O O O O O Hf Hf Hf O O Hf O O O O O O Hf O O O O Ga Ga O O O Ga Ga Ga O O O Ga O O Nd Nd", "tags": "00010111010101100110000000010110111000000010110111001100010111111011110112222121121122112121222212112222122121122112121222111122211211121111121211111111111111111111", "positions_angstrom": [[1.98, 3.914, 8.063], [7.871, 2.614, 8.18], [5.545, 5.747, 6.685], [4.443, 7.528, 9.722], [4.013, 0.08, 6.104], [1.96, 4.047, 13.884], [3.274, 5.216, 10.556], [1.848, 5.864, 10.935], [9.98, 6.447, 5.303], [6.176, 2.056, 12.036], [4.756, 4.007, 8.452], [8.004, 10.06, 12.415], [0.583, 4.335, 8.792], [6.405, 9.025, 10.587], [3.374, 8.079, 10.794], [0.914, 9.46, 9.042], [7.845, 2.907, 6.566], [1.763, 3.35, 12.379], [2.07, -0.018, 9.636], [8.814, 4.104, 6.044], [8.344, 1.584, 5.73], [6.611, 7.559, 8.362], [1.002, 4.284, 5.649], [5.262, 9.753, 6.721], [1.362, 9.98, 6.528], [8.335, 0.04, 6.252], [10.143, 5.045, 6.143], [9.358, 0.101, 11.527], [5.351, 8.254, 6.097], [7.265, 3.516, 14.367], [1.335, 6.244, 12.443], [2.798, 0.661, 8.356], [7.232, 4.239, 12.921], [6.632, 9.138, 12.177], [5.488, 9.927, 12.974], [9.176, 7.733, 5.941], [5.084, 4.227, 6.883], [10.095, 8.07, 7.238], [2.203, 3.553, 6.475], [0.196, 9.522, 7.593], [6.27, 3.27, 6.315], [4.989, 9.603, 8.308], [2.515, 2.164, 11.512], [9.394, 0.018, 7.508], [8.924, 0.864, 10.127], [4.325, 4.099, 10.009], [2.123, 1.965, 6.17], [3.614, 9.473, 16.055], [10.066, 9.151, 11.33], [5.71, 4.344, 10.803], [6.756, 10.362, 6.592], [8.835, 9.25, 5.324], [3.896, 7.626, 12.245], [7.022, 7.849, 13.08], [10.26, 2.956, 8.965], [2.582, 0.539, 6.757], [6.294, 7.138, 6.814], [3.125, 9.656, 10.55], [7.734, 7.048, 6.133], [8.477, 2.56, 14.686], [8.155, 3.292, 10.648], [6.829, 3.458, 11.548], [1.945, 7.396, 10.388], [4.169, 8.158, 15.247], [1.568, 1.189, 10.612], [10.331, 5.324, 7.746], [3.605, 2.728, 10.458], [0.683, 5.053, 10.206], [8.825, 2.375, 9.487], [3.32, 1.356, 12.642], [3.7, 4.014, 6.066], [5.65, 8.472, 9.268], [8.066, 4.289, 18.002], [1.883, 6.879, 21.894], [5.38, 0.196, 23.422], [0.132, 0.51, 21.595], [5.379, 3.004, 23.36], [7.226, 4.75, 15.454], [8.884, 1.629, 21.889], [5.058, 1.239, 13.428], [5.288, 4.175, 18.826], [1.88, 0.197, 23.417], [2.84, 7.212, 13.9], [5.523, 9.623, 19.71], [5.384, 8.257, 23.368], [5.384, 6.88, 21.898], [7.476, 9.723, 18.124], [9.626, 6.689, 16.579], [3.634, 9.545, 22.993], [9.861, 1.117, 17.002], [0.134, 9.547, 22.991], [4.45, 9.742, 17.462], [3.632, 0.511, 21.602], [8.883, 5.444, 23.419], [5.378, 5.443, 23.421], [7.137, 8.288, 21.416], [0.7, 0.806, 18.665], [0.132, 5.763, 21.599], [5.894, 0.533, 18.25], [4.693, 2.221, 17.238], [1.881, 5.443, 23.415], [3.632, 5.764, 21.599], [1.879, 3.004, 23.354], [7.132, 5.764, 21.606], [9.37, 1.431, 19.606], [3.626, 3.033, 21.404], [0.13, 4.293, 22.984], [5.177, 7.065, 19.838], [0.132, 8.284, 21.413], [1.801, 2.183, 19.87], [1.101, 7.608, 17.358], [3.628, 4.293, 22.985], [5.381, 1.629, 21.892], [0.054, 3.338, 18.178], [3.907, 0.37, 15.214], [7.134, 9.546, 22.997], [5.164, 1.619, 19.743], [1.881, 1.628, 21.886], [6.9, 8.076, 19.214], [1.886, 8.255, 23.363], [8.881, 3.005, 23.358], [0.127, 3.034, 21.401], [3.655, 2.754, 19.068], [4.437, 5.895, 18.3], [8.976, 9.806, 16.72], [1.525, 6.774, 15.595], [7.13, 3.038, 21.406], [7.133, 0.514, 21.608], [8.884, 8.256, 23.371], [9.659, 7.254, 13.684], [10.38, 9.142, 17.917], [7.131, 4.294, 22.99], [6.217, 3.732, 17.012], [3.652, 8.954, 19.431], [8.502, 6.919, 19.557], [8.887, 0.198, 23.419], [0.871, 4.215, 19.612], [7.207, 1.905, 17.519], [6.199, 7.045, 17.627], [0.428, 6.0, 18.747], [2.039, 9.994, 19.44], [3.641, 8.287, 21.412], [2.289, 1.669, 17.619], [8.884, 6.883, 21.899], [0.443, 4.417, 14.424], [10.098, 1.124, 12.476], [2.103, 9.249, 16.518], [3.109, 5.153, 13.957], [10.393, 6.092, 14.946], [0.399, 7.988, 12.415], [2.275, 2.744, 14.867], [7.598, 8.681, 15.62], [1.669, 8.683, 13.48], [3.247, 1.881, 16.1], [9.091, 5.833, 18.156], [8.534, 8.725, 13.992], [5.87, 2.688, 14.79], [2.745, 4.582, 18.969], [4.81, 5.191, 16.492], [8.859, 2.509, 18.159], [9.674, 9.953, 14.845], [2.883, 7.349, 18.419], [10.453, 1.666, 14.538], [6.23, 6.89, 15.285]]}, "notes_on_the_results": {"known_limit": "Where our DFT code holds a lanthanide's 4f shell in the core, it uses pslibrary's PAW files with an added f projector. That projector was set by agreement with VASP, so a repeat in VASP isn't wholly independent. "}, "run_times": ["melt and quench of 2 cells with the learned potential PET-MAD, 64 runs (164 atoms): 2,640 to 5,559 s each on 4 vCPUs (AMD EPYC, Intel Xeon).", "r²SCAN relaxation in our DFT code, 128 runs (164 atoms): 117 to 1,167 s each on 16 vCPUs (AMD EPYC, Intel Xeon).", "HSE06 single point in our DFT code, 4 runs (164 atoms): 481 to 775 s each on 16 vCPUs (AMD EPYC, Intel Xeon)."]}